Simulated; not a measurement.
{"formula": "NaLi3SiO4", "space_group": "I4_1/a", "property": "band gap", "method": {"name": "HSE06, without phonons or spin–orbit coupling, but for the values that name the coupling", "program": "dft"}, "notes": ["HSE06's band edges were sought on its k-mesh, at points where the ground state's bands lie at or near their edges, and where its own levels pointed to a narrower gap. So a place that symmetry doesn't fix is usually taken from those bands, and is only rough.", "Coordinates of k are in the reciprocal axes of the conventional cell."], "structure": {"origin_choice": 2, "cell": {"a": 10.731, "c": 12.571}, "sites": [["Na", "16f", 0.2214, 0.0136, 0.4046], ["Li", "16f", 0.0003, 0.385, 0.3212], ["Li", "16f", 0.0201, 0.092, 0.056], ["Li", "16f", 0.03, 0.0895, 0.5632], ["Si", "16f", 0.0383, 0.0691, 0.8054], ["O", "16f", 0.0397, 0.3982, 0.9138], ["O", "16f", 0.0519, 0.4234, 0.7009], ["O", "16f", 0.0829, 0.4235, 0.1834], ["O", "16f", 0.0951, 0.4138, 0.453]], "relaxed_in": "r²SCAN", "starting_structure": "a measured one from the Crystallography Open Database"}, "values": {"band_gap_eV": 6.47, "gap_type": "indirect", "valence_top_at": "near k = (0, 0, 0.58)", "conduction_bottom_at": "Γ", "least_direct_gap_eV": 6.51, "least_direct_gap_at": "Γ", "band_gap_with_spin_orbit_eV": 6.47}, "ground_state": {"method": "r²SCAN", "program": "dft", "energy_above_hull_meV_per_atom": 0, "band_gap_eV": 5.44, "magnetic_order": "none"}, "notes_on_the_results": {"notes": ["At their nearest, the two edges' k-points lie 0.29 Å⁻¹ apart.", "Spin–orbit coupling doesn't change the gap in r²SCAN on this structure, and so is taken not to change HSE06's."], "on_the_method": {"known_error": "In our tests on 19 crystals other than halides to which it gave over 6 eV, HSE06 missed the measured gap, mostly an edge of absorption, by 0.65 eV on average, and was usually too narrow."}}, "run_times": {"this_property": ["HSE06 single point with band energies (72 atoms, 2×2×2 k-mesh, bands at 3 k-points): 36 s on 16 vCPUs (AMD EPYC).", "r²SCAN+SOC single point with band energies (72 atoms, 16 k-points, with a search for the band edges over many further k-points): 35 s on 16 vCPUs (AMD EPYC).", "Together these used 19 vCPU-minutes.", "Of these, the runs added for a study of the band edges with spin–orbit coupling (methods run: r²SCAN+SOC) used 9.3 vCPU-minutes.", "A calculation may also rest on runs that weren't added for it."]}}